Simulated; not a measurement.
{"formula": "EuAl2Ge2", "space_group": "P-3m1", "property": "magnetic ordering temperature, exchange couplings and magnons", "method": {"name": "r²SCAN+U (U = 5.4 eV on Eu) linear response, with a classical Monte Carlo", "program": "The DFT code and UppASD 6.0.2"}, "notes": ["These values belong to the calculated collinear order, which may well not be the real one, and another order would have others.", "The spins are turned slightly, with all the electrons free to relax, and the energy is mapped on E = −Σ J e·e over pairs of unit vectors, so a positive J favours parallel spins.", "The model leaves out anisotropy, which can hold a collinear order against a small gain.", "The Curie–Weiss temperature is much rougher than an ordering temperature, and can have the wrong sign where couplings compete.", "A coupling's neighbours are the number of such pairs that an atom of its first site has, on average.", "The remaining notes are on the crystal's structure and ground state.", "r²SCAN puts Eu's filled 4f levels too high, which narrows the gap of a compound of divalent Eu or closes it, and its volume can be 5% too small.", "r²SCAN can choose the wrong magnetic order in a metal."], "caution": "Some of these results are doubtful; see the notes after them.", "structure": {"cell": {"a": 4.217, "c": 7.186}, "sites": [["Eu", "1a", 0, 0, 0], ["Al", "2d", "1/3", "2/3", 0.3709], ["Ge", "2d", "1/3", "2/3", 0.7339]], "relaxed_in": "r²SCAN", "starting_structure": "a measured one from the Crystallography Open Database"}, "values": {"curie_temperature_K": null, "mean_field_temperature_K": null, "curie_weiss_temperature_K": 11, "model_keeps_the_order": false, "magnon_bandwidth_meV": null, "mean_spins_with_what_they_induce_μB": {"Eu": 7.01}, "chief_couplings": [{"pair": "Eu–Eu", "distance_Å": 4.22, "neighbours": 6, "J_meV": 0.81}, {"pair": "Eu–Eu", "distance_Å": 7.19, "neighbours": 2, "J_meV": 0.25}, {"pair": "Eu–Eu", "distance_Å": 8.33, "neighbours": 12, "J_meV": -0.08}, {"pair": "Eu–Eu", "distance_Å": 8.43, "neighbours": 6, "J_meV": 0.18}, {"pair": "Eu–Eu", "distance_Å": 10.25, "neighbours": 6, "J_meV": -0.56}, {"pair": "Eu–Eu", "distance_Å": 10.25, "neighbours": 6, "J_meV": 0.02}, {"pair": "Eu–Eu", "distance_Å": 11.08, "neighbours": 12, "J_meV": 0.03}]}, "measured": ["The measured magnetic order is antiferromagnetic, with ferromagnetic layers stacked antiferromagnetically along c, at 6 K, by neutron diffraction, on a single crystal (Pakhira et al., arXiv:2301.09613, 2023).", "The measured Néel temperature is 27.5 K, by magnetic susceptibility and heat capacity, on a single crystal (Pakhira et al., arXiv:2301.09613, 2023).", "The measured Weiss temperature is 21.9 K, along c, from the magnetic susceptibility, on a single crystal (Pakhira et al., arXiv:2301.09613, 2023).", "The measured Weiss temperature is 24.3 K, in the basal plane, from the magnetic susceptibility, on a single crystal (Pakhira et al., arXiv:2301.09613, 2023).", "A real order can be non-collinear, or repeat over a longer distance than any of the few arrangements that are calculated.", "A measured Weiss temperature is the intercept of a fit, and depends on the range that is fitted and on the crystal field as well as on the exchange."], "ground_state": {"method": "r²SCAN", "program": "dft", "energy_above_hull_meV_per_atom": 0, "magnetic_order": "ferromagnetic", "kind_of_order_is_decided_in_this_method": false}, "notes_on_the_results": {"notes": ["Europium's couplings are weak, so they can be sensitive to the PAW data, to the U, and to the orbitals on which that acts, which here are orthogonalised pseudo-atomic ones.", "In this calculation it is a metal.", "All of one atom's couplings add up to: Eu +2.78 meV. The model fades them out between 12 and 24 Å, and each sum is of the faded ones, though the chief couplings are given whole.", "Cooled in UppASD, the model ends in another collinear order, 3.4 meV per spin below this order. That gain is 70.8% of the cooled state's energy. In that state the Eu–Eu pairs at 8.33 Å that are parallel in this order have a mean cosine of −1.00, and the Eu–Eu pairs at 10.25 Å that are parallel in this order have a mean cosine of −1.00.", "In a classical Monte Carlo (UppASD) the cooled state orders at 32 K, against 37 K in mean field. Since that state isn't the collinear order that was calculated, neither of its temperatures is given as a value. Couplings from small turns may not hold so far from the calculated order, so they suggest only that turning some spins would lower it.", "The response is on a k-mesh of 972 points, with a smearing of 0.1 eV.", "A metal's distant couplings converge slowly. In our test on 142 metals of up to 16 atoms, by the force theorem, a k-mesh 1.5 times as fine, with the couplings faded out by 36 Å, changed the mean-field temperature by a median 1%. It changed those stiffnesses and magnon speeds that we would give as values by a median 3%, and one in ten by over 14%, and it reversed the order's stability against small turns in 9 of the metals.", "The remaining notes are on the crystal's structure and ground state.", "The magnetic order is undecided, since the lowest states are too close to rank with confidence."]}, "run_times": {"this_property": ["r²SCAN+U single point (5 atoms, 196 k-points, spin-polarised, light settings): 7 s on 4 vCPUs (AMD EPYC).", "r²SCAN+U single point with exchange couplings (5 atoms, 972 k-points, spin-polarised): 16 min on 4 vCPUs (Intel Xeon).", "UppASD, classical Heisenberg Monte Carlo temperature scan with the model's ground state (1 spin and 261 couplings per cell, supercells of some thousands of spins): 4.7 min on 2 vCPUs (AMD EPYC).", "Together these used 75 vCPU-minutes."]}}